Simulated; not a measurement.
{"formula": "Tl3InGa2I6", "space_group": "C2/m", "property": "orbital make-up of the electronic states", "method": {"name": "r²SCAN+rVV10, with Löwdin's projections of the states", "program": "our DFT code", "known_error": "In our tests on 61 crystals, our DFT code and VASP agreed within 0.05 eV on a centre and 1 point on a share nine times in ten, but another choice of orbitals often changes a share by 10 to 60% of itself, and typically moves a centre by 0.1 eV, or by 0.3 for an early metal's d and 0.7 for a metal's p."}, "notes": ["Our DFT code projects the states on free atoms' orbitals, made orthogonal by Löwdin's method, and our own script averages over energy, so counts and shares are approximate.", "A shell's centre is the mean energy of the middle 80% of its filled states, over all its element's atoms, and its marks are the means around their 10% and 90% points. Its count includes its share of the bonds, so a formally empty shell has one too.", "Energies are from the valence-band top, and states are counted down to −17 eV. A shell may have gaps between its marks, so its centre is a mean and needn't be a level. Weight in a distant band can pull a mark far out, and the centre too.", "The shares of the highest filled and the lowest empty state are means over any states that are degenerate with them. Those within 0.3 eV can differ, since a flatter band nearby can outweigh that state.", "The rest of the states lies in shells that aren't named, such as most elements' outer s, or in no orbital, as between the atoms.", "These states are calculated without spin–orbit coupling, which would split I 5p, In 5p and Tl 6p.", "The remaining notes are on the crystal's structure and ground state.", "Without spin–orbit coupling, the gap in r²SCAN+rVV10 of a halide of Tl or Pb is typically about 10% too narrow.", "With spin–orbit coupling a gap in r²SCAN+rVV10 is usually too narrow, so it needn't be nearer the real one than the gap without."], "values": {"filled_shells": {"Tl 6s": {"electrons_per_atom": 2.0, "centre_eV": -4.84, "lower_mark_eV": -5.8, "upper_mark_eV": -1.3}, "Tl 6p": {"electrons_per_atom": 1.0, "centre_eV": null, "lower_mark_eV": null, "upper_mark_eV": -1.3}, "In 5s": {"electrons_per_atom": 1.9, "centre_eV": -2.98, "lower_mark_eV": -4.9, "upper_mark_eV": -0.4}, "In 5p": {"electrons_per_atom": 1.0, "centre_eV": null, "lower_mark_eV": null, "upper_mark_eV": -1.8}, "Ga 4s": {"electrons_per_atom": 2.0, "centre_eV": -3.9, "lower_mark_eV": -5.6, "upper_mark_eV": -0.8}, "Ga 4p": {"electrons_per_atom": 1.0, "centre_eV": null, "lower_mark_eV": null, "upper_mark_eV": -1.9}, "I 5p": {"electrons_per_atom": 5.2, "centre_eV": -2.45, "lower_mark_eV": -4.6, "upper_mark_eV": -1.1}}, "shares_within_0.3_eV_of_the_valence_band_top_percent": {"I 5p": 52, "In 5s": 27, "Tl 6s": 10, "Ga 4s": 4, "Tl 6p": 4, "In 5p": 1, "Ga 4p": 1, "the rest": 2}, "shares_within_0.3_eV_of_the_conduction_band_bottom_percent": {"Tl 6p": 42, "Ga 4p": 27, "In 5p": 11, "I 5p": 3, "the rest": 17}, "shares_of_the_highest_filled_state_percent": {"I 5p": 55, "In 5s": 26, "Tl 6s": 12, "Ga 4s": 5, "Tl 6p": 1, "the rest": 1}, "shares_of_the_lowest_empty_state_percent": {"Tl 6p": 45, "Ga 4p": 24, "In 5p": 13, "the rest": 18}}, "structure": {"cell": {"a": 20.947, "b": 4.787, "c": 9.644, "beta": 103.45}, "sites": [["Tl", "2a", 0, 0, 0], ["Tl", "4i", 0.3364, 0, 0.6679], ["In", "2c", 0, 0, 0.5], ["Ga", "4i", 0.3302, 0, 0.1633], ["I", "4i", 0.1687, 0, 0.5981], ["I", "4i", 0.1709, 0, 0.0728], ["I", "4i", 0.492, 0, 0.2481]], "relaxed_in": "r²SCAN+rVV10", "starting_structure": "a calculated one from the Alexandria database"}, "ground_state": {"method": "r²SCAN+rVV10", "program": "our DFT code", "energy_above_hull_meV_per_atom": 84, "magnetic_order": "none"}, "notes_on_the_results": {"notes": ["Part of Tl 6p lies far down, among the s bands, which pull its lower mark down to −12.7 eV, and can pull its centre too, which comes out at −4.08 eV, so neither is given as a value.", "Part of In 5p lies far down, among the s bands, which pull its lower mark down to −12.7 eV, and can pull its centre too, which comes out at −4.13 eV, so neither is given as a value.", "Part of Ga 4p lies far down, among the s bands, which pull its lower mark down to −12.7 eV, and can pull its centre too, which comes out at −3.99 eV, so neither is given as a value."]}, "run_times": {"this_property": ["Our DFT code, r²SCAN+rVV10 single point with density of states (12 atoms, 108 k-points, 864-point k-mesh for the density of states): 41 s on 16 vCPUs (AMD EPYC)."]}}